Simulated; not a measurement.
{"formula": "V7O13", "space_group": "P1", "property": "magnetic ground state among collinear orders", "method": {"name": "r²SCAN+U (U = 1 eV on V)", "program": "dft", "known_error": "On oxides and halides with a U in our tests, it told rightly whether a magnet has a net moment or is an antiferromagnet in 158 of 184, missed measured ordered moments by 0.3 μB on average, and gave an order to 10 of 11 that really have none. Its competing phases and elements may have used any of our builds. Put on one zero, their energies agreed within 0.13 meV per atom in nine of ten, but about one magnetic run in fifty ended in another state."}, "notes": ["The moments are spins alone, and a site's is that within a sphere whose radius is about 0.4 of its atom's shortest bond.", "A label such as V1 counts that element's sites, in the structure's order.", "In our tests on oxides, the gap in r²SCAN with a U missed measured ones by 0.5 eV on average, and was about as often too wide as too narrow."], "caution": "Some of these results are doubtful; see the notes after them.", "values": {"magnetic_order": "ferromagnetic", "kind_of_order_is_decided_in_this_method": true, "net_moment_μB_per_formula_unit": 9.0, "magnetisation_T": 0.52, "site_moments_μB": {"V1": 1.33, "V2": 0.85, "V3": 0.91, "V4": 0.9, "V5": 0.99, "V6": 1.05, "V7": 1.36, "V8": 0.8, "V9": 0.93, "V10": 0.89, "V11": 1.36, "V12": 1.38, "V13": 0.86, "V14": 0.82, "O1": -0.07, "O2": -0.09, "O3": -0.06, "O4": -0.09, "O5": -0.09, "O6": -0.09, "O7": -0.06, "O8": -0.05, "O9": -0.09, "O10": -0.11, "O11": -0.07, "O12": -0.09, "O13": -0.1, "O14": -0.05, "O16": -0.07, "O18": -0.09, "O20": -0.1, "O21": -0.1, "O23": -0.07, "O25": -0.04}, "list_of_orders": [{"order": "parallel spins", "energy_meV_per_magnetic_atom": 0}, {"order": "spins opposed in none of the V11–V4 pairs at 2.77 Å, all of the V10–V2 pairs at 2.80 Å, none of the V12–V3 pairs at 2.84 Å, none of the V1–V5 pairs at 2.92 Å, none of the V13–V6 pairs at 2.96 Å, none of the V7–V9 pairs at 3.40 Å, none of the V4–V6 pairs at 3.46 Å and none of the V3–V9 pairs at 3.47 Å", "energy_meV_per_magnetic_atom": 8.1}, {"order": "spins opposed in none of the V11–V4 pairs at 2.77 Å, none of the V10–V2 pairs at 2.80 Å, none of the V12–V3 pairs at 2.84 Å, all of the V1–V5 pairs at 2.92 Å, none of the V13–V6 pairs at 2.96 Å, none of the V7–V9 pairs at 3.40 Å, none of the V4–V6 pairs at 3.46 Å and none of the V3–V9 pairs at 3.47 Å", "energy_meV_per_magnetic_atom": 15.3}, {"order": "spins opposed in all of the V11–V4 pairs at 2.77 Å, all of the V10–V2 pairs at 2.80 Å, none of the V12–V3 pairs at 2.84 Å, none of the V1–V5 pairs at 2.92 Å, none of the V13–V6 pairs at 2.96 Å, all of the V7–V9 pairs at 3.40 Å, all of the V4–V6 pairs at 3.46 Å and all of the V3–V9 pairs at 3.47 Å", "energy_meV_per_magnetic_atom": 36}]}, "structure": {"cell": {"a": 5.478, "b": 6.966, "c": 11.205, "alpha": 96.47, "beta": 89.62, "gamma": 108.21}, "sites": [["V", "1a", 0, 0, 0], ["V", "1a", 0.002, 0.2068, 0.2571], ["V", "1a", 0.1692, 0.2186, 0.5595], ["V", "1a", 0.1795, 0.714, 0.567], ["V", "1a", 0.3723, 0.2443, 0.8452], ["V", "1a", 0.4167, 0.7606, 0.8579], ["V", "1a", 0.5748, 0.4688, 0.4107], ["V", "1a", 0.5726, 0.7701, 0.1524], ["V", "1a", 0.5788, 0.9828, 0.413], ["V", "1a", 0.5852, 0.2721, 0.1446], ["V", "1a", 0.7832, 0.4893, 0.698], ["V", "1a", 0.7799, 0.9886, 0.7028], ["V", "1a", 0.9846, 0.5041, 0.9868], ["V", "1a", 0.9957, 0.7079, 0.2637], ["O", "1a", 0.0252, 0.0848, 0.8432], ["O", "1a", 0.0784, 0.9606, 0.5966], ["O", "1a", 0.1191, 0.7772, 0.9526], ["O", "1a", 0.1626, 0.6625, 0.7159], ["O", "1a", 0.2067, 0.7909, 0.3833], ["O", "1a", 0.2466, 0.6526, 0.1484], ["O", "1a", 0.2763, 0.4805, 0.5009], ["O", "1a", 0.2871, 0.4822, 0.9082], ["O", "1a", 0.3326, 0.3232, 0.2607], ["O", "1a", 0.3713, 0.1808, 0.0259], ["O", "1a", 0.4196, 0.3208, 0.6926], ["O", "1a", 0.4636, 0.1885, 0.456], ["O", "1a", 0.4926, 0.0236, 0.8102], ["O", "1a", 0.5418, 0.8827, 0.5618], ["O", "1a", 0.5953, 0.0419, 0.2297], ["O", "1a", 0.6373, 0.8492, 0.997], ["O", "1a", 0.6633, 0.7301, 0.3232], ["O", "1a", 0.6769, 0.718, 0.7582], ["O", "1a", 0.7381, 0.5585, 0.1108], ["O", "1a", 0.7583, 0.4152, 0.8721], ["O", "1a", 0.8197, 0.5643, 0.5336], ["O", "1a", 0.8424, 0.4202, 0.2946], ["O", "1a", 0.8982, 0.2596, 0.6528], ["O", "1a", 0.9179, 0.2553, 0.0811], ["O", "1a", 0.9311, 0.1242, 0.4112], ["O", "1a", 0.9892, 0.9366, 0.1783]], "relaxed_in": "r²SCAN+U (U = 1 eV on V)", "starting_structure": "a calculated one from the Materials Project"}, "ground_state": {"method": "r²SCAN+U", "program": "dft", "energy_above_hull_meV_per_atom": 4}, "notes_on_the_results": {"notes": ["By their coarse meshes of k-points, the list's energies can be several meV off.", "The pairs that O bridges at over 140° are V–O–V at 3.54 Å (141°) and 3.58 Å (143°).", "This is the lowest state found from 60 collinear starts. The list's distances and energies, per V, are from rougher runs with fewer k-points, on the structure relaxed from parallel spins. The list leaves out further states, from +15.5 up.", "The electrons with a U may settle in several states, and this is the lowest that a search found in this cell."]}}